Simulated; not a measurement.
{"formula": "Ti3FePd2Al3", "space_group": "P-62m", "property": "relaxed structure and formation energy", "method": {"name": "r²SCAN", "program": "dft", "known_error": "On magnetic metals in our tests, it missed measured formation enthalpies by 0.08 eV per atom and volumes by 2% on average. Its competing phases and elements may have used any of our builds. Put on one zero, their energies agreed within 0.13 meV per atom in nine of ten, but about one magnetic run in fifty ended in another state."}, "notes": ["A learned potential took the relaxation's first steps, and DFT finished it. No distortion of lower symmetry was looked for, except any that an order of spins or orbitals brings, so the crystal may be unstable against one.", "The hull is built from a list of measured and predicted phases of these elements, in the same method. Most of those were relaxed by a learned potential and then loosely by DFT, which in a few left the potential's cell as it was.", "In our tests the cohesive energies of 22 transition metals missed by 0.4 eV per atom on average, and a compound carries its elements' errors in proportion.", "The states at the Fermi level are averaged over about 0.1 eV.", "Our list of phases has no other structure of this formula, so none was compared.", "r²SCAN puts the magnetic metals Cr, Fe and Co too low in energy beside many of their compounds, so one that has been made can seem unstable, most of all where that element is among its competing phases. In our tests, the formation energies of CoSb, Co₂P, Zr₂Co, HfCo₂, FeGe, FeSi and Cr₃Si lay about 0.1 to 0.2 eV per atom above measured ones, but those of Pt's alloys with Cr or Fe (CrPt₃, FePt, FePt₃ and Fe₃Pt) lay about as far below.", "r²SCAN can give a metal moments that are too large, or that the real one lacks, and can choose the wrong order."], "values": {"formation_energy_eV_per_atom": -0.54, "energy_above_hull_meV_per_atom": 53, "cohesive_energy_eV_per_atom": 4.73, "band_gap_eV": 0.0, "states_at_fermi_level_per_eV_per_atom": 0.46, "unenhanced_sommerfeld_coefficient_mJ_per_K2_per_mol_of_atoms": 1.08, "density_g_per_cm3": 6.07, "volume_Å3_per_atom": 15.0, "magnetic_order": "ferrimagnetic", "kind_of_order_is_decided_in_this_method": true, "net_moment_μB_per_formula_unit": 1.56, "dimensions_of_bonding": 3, "is_polar": false, "nearest_neighbours_Å": {"Ti–Fe": 2.39, "Pd–Al": 2.7}, "neighbours": {"Ti": "2 Fe at 2.39 Å (75° apart), 2 Pd at 2.75 Å, 6 Al (4 at 2.87 and 2 at 2.99 Å) and 2 Ti at 2.91 Å", "Fe": "6 Ti at 2.39 Å, 3 Al at 2.80 Å and 2 Fe at 2.91 Å", "Pd": "6 Al at 2.70 Å, 3 Ti at 2.75 Å and 2 Pd at 2.91 Å", "Al": "4 Pd at 2.70 Å, 1 Fe at 2.80 Å, 6 Ti (4 at 2.87 and 2 at 2.99 Å) and 2 Al at 2.91 Å"}, "lowest_mixture_of_other_formulas": [{"formula": "Ti2PdAl3", "space_group": "P6_3/mmc", "share_of_atoms": 0.333, "formation_energy_eV_per_atom": -0.625, "structure_is_by_analogy": true}, {"formula": "TiPdAl", "space_group": "P6_3/mmc", "share_of_atoms": 0.333, "formation_energy_eV_per_atom": -0.691, "structure_is_by_analogy": true}, {"formula": "TiFe", "space_group": "Pm-3m", "share_of_atoms": 0.222, "formation_energy_eV_per_atom": -0.228, "structure_is_from": "the Materials Project"}, {"formula": "PdAl", "space_group": "P2_13", "share_of_atoms": 0.111, "formation_energy_eV_per_atom": -0.926, "structure_is_from": "the Materials Project"}], "energy_above_that_mixture_meV_per_atom": 53}, "structure": {"cell": {"a": 7.313, "c": 2.914}, "sites": [["Ti", "3f", 0.2598, 0, 0], ["Fe", "1b", 0, 0, 0.5], ["Pd", "2c", "1/3", "2/3", 0], ["Al", "3g", 0.6169, 0, 0.5]], "relaxed_in": "r²SCAN", "before_relaxation": {"source": "a calculated one from the Alexandria database", "space_group": "P-62m", "cell": {"a": 7.342, "c": 2.922}, "sites": [["Ti", "3f", 0.2586, 0, 0], ["Fe", "1b", 0, 0, 0.5], ["Pd", "2c", "1/3", "2/3", 0], ["Al", "3g", 0.6188, 0, 0.5]]}}, "notes_on_the_results": {"notes": ["The formation energy is relative to ω-Ti (lower in r²SCAN than its usual form), ferromagnetic bcc Fe, fcc Pd (ferromagnetic in r²SCAN, unlike the real metal; the moments lower that metal by about 10 meV per Pd atom) and fcc Al."]}, "run_times": {"relaxation_and_ground_state": ["The learned potential PET-OMat, first guess at the structure, which DFT may not use (9 atoms): 11 s on 4 vCPUs (AMD EPYC).", "r²SCAN single point, 3 runs (9 atoms, spin-polarised): from 1.8 min (432 k-points, light settings) to 2.1 min (128 k-points) on 4 vCPUs (AMD EPYC), summing to 5.8 min.", "r²SCAN relaxation, 2 runs (9 atoms, spin-polarised): 15 s (325 k-points, 5 steps) and 21 s (300 k-points, 6 steps) on 16 vCPUs (AMD EPYC).", "r²SCAN single point, 9 runs (9 atoms): from 11 s (300 k-points, light settings) to 58 s (833 k-points, spin-polarised) on 4 vCPUs (AMD EPYC), summing to 4.3 min.", "r²SCAN single point, 9 runs (18 atoms, spin-polarised, light settings): from 13 s (150 k-points) to 52 s (216 k-points) on 16 vCPUs (AMD EPYC), summing to 3.5 min.", "r²SCAN single point with band energies (9 atoms, 833 k-points, bands at 156 k-points, spin-polarised): 32 s on 16 vCPUs (AMD EPYC).", "Together these used 1.9 vCPU-hours."]}}